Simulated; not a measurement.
{"formula": "YHfPd6", "space_group": "P4/mmm", "property": "Bader charges", "method": {"name": "r²SCAN, with Bader's analysis of the density", "program": "our DFT code", "known_error": "In our tests on over 100 crystals, our DFT code's and VASP's mean charges of an element differed by 0.01 e in the median, and by about 0.3 e at most, in perchlorates, where our DFT code's match a calculation with all the electrons."}, "notes": ["Sites are numbered by element in the order of the structure's list, and are given only where an element's atoms differ by 0.05 e or more.", "A Bader charge is not an oxidation state: in a salt it's usually smaller, and in an alloy it also counts how the atoms share the space.", "Our own script averages the atoms' charges, and gives any maximum of the density on a bond between two like atoms of a non-metal or metalloid to those atoms.", "Electrons between the atoms, as in an electride, count as an atom's unless the density has a maximum there.", "The values leave out spin–orbit coupling."], "structure": {"cell": {"a": 4.034, "c": 8.082}, "sites": [["Y", "1a", 0, 0, 0], ["Hf", "1b", 0, 0, 0.5], ["Pd", "1c", 0.5, 0.5, 0], ["Pd", "1d", 0.5, 0.5, 0.5], ["Pd", "4i", 0, 0.5, 0.2612]], "relaxed_in": "r²SCAN", "starting_structure": "a calculated one, made by putting other elements into a structure from the Materials Project or the Crystallography Open Database and relaxing it with the learned potential PET-OMat"}, "values": {"mean_charges_e": {"Y": 1.72, "Hf": 1.85, "Pd": -0.59}, "charges_of_unlike_sites_e": {"Pd1": -0.64, "Pd2": -0.55, "Pd3": -0.6}, "mean_basin_volumes_Å3": {"Y": 13.2, "Hf": 12.4, "Pd": 17.6}}, "ground_state": {"method": "r²SCAN", "program": "our DFT code", "energy_above_hull_meV_per_atom": 0, "magnetic_order": "none"}, "run_times": {"this_property": ["Our DFT code, r²SCAN single point with Bader charges (8 atoms, 648 k-points): 23 s on 4 vCPUs (AMD EPYC)."]}}